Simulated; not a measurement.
{"material": "amorphous Si₃N₄", "defect": "Se in place of Si", "method": "These results are calculated by density functional theory, in the hybrid HSE06 unless a key names another functional. The film is modelled by 6 periodic cells, with no surface, which were chosen from 32 for a low energy, a wide gap and few dangling bonds. First learned NEP potentials quenched them from the melt at about 20 K/ps and a chosen density, with springs against gas molecules, and the learned PET-MAD-S 1.6 annealed those. r²SCAN then aged each by keeping whichever of over 100 local disturbances lowered it, and r²SCAN+rVV10 relaxed it to zero stress. Plain r²SCAN then relaxed its atoms once more. Each site is a random Si atom of a cell. The film only relaxes about the defect, and isn't melted or annealed with it, so an impurity that was there during growth may be bonded otherwise. Our plane-wave PAW DFT code relaxed each charge at fixed volume and spin, first in r²SCAN (500 eV) from distorted starts and from the neighbouring charges' structures, and then in HSE06 (450 eV) from the best of those, at Γ. Spin–orbit coupling and zero-point motion are left out. Charged cells have Kumagai and Oba's correction, and vertical levels that of Gake et al., both in our own code, with the film's dielectric constants from perturbation theory in r²SCAN, at Γ in one to three of its cells.", "known_error": "In our tests, mostly on vacancies, H and main-group guests in oxides and nitrides, a site's thermodynamic level in HSE06 moved by 0.05 eV in VASP at the same structures (root mean square), by 0.2 in a cell four times as large, and by 0.2 with 60% more starts, which moved a mean of six sites by 0.1. Most hardly moved, and a few by 1 eV or more. Those starts moved HSE06's vertical levels by 0.4 eV, and formation energies in both HSE06 and r²SCAN by 0.2, apart from two sites in Si₃N₄. Where we compared them, HSE06's gaps of such cells lay from about 1.5 eV under measured ones (SiO₂ and AlN) to about 1 over (Nb₂O₅), so whether a level near an edge is in a real film's gap isn't settled.", "check_against_measurements": "We found no measured level of an identified defect in an amorphous nitride. In HSE06, eleven vertical levels in amorphous oxides were 0.9 eV from measured absorption, photoemission and detrapping energies (root mean square), which misses our bar of 0.6, though an absorption also has the attraction that these leave out. The error in a change was 1.2 eV, against 2.1 for predicting none. HSE06's thermodynamic levels in two silicate glasses failed against redox potentials in melts: under 80% of pairs were in order, and changes were worse than predicting none. A melt compensates each charge and these cells don't, and the errors follow the defect's charge, by about 1 eV for each unit.", "definitions": "A level is the Fermi level at which two relaxed charges are equal in energy, whatever barrier lies between them. A vertical level keeps the atoms of its first charge, and has no attraction between electron and hole. Each method's edges are its own highest filled and lowest empty levels of the same cell with nothing added. They can be tail states, and they and the film's own traps can lie on the miscoordinated atoms that a fast quench leaves. U is the level at which a charge gains an electron less that at which it loses one. It is given only at sites where every carrier is on or beside the defect, and the spin on the Se changes in both steps with no bond between anions made or broken, so its mean needn't be the difference of the mean levels. A carrier counts as spread if under about half of it lies in a sphere of 15 atoms' volume. So small a cell can't hold a shallow, hydrogen-like state. A state with no unpaired electron is spin-restricted. Each method has its own state of each charge, which is the lowest that it found, except that one with a spread carrier has to be 0.7 eV lower to count, and one with a carrier trapped elsewhere 0.5 eV. Charges that weren't tried can be lower, as the film itself can trap further carriers. A bond is any contact within 0.45 Å of the covalent radii's sum that no third atom bridges at over 80°. Formation energies have the Fermi level at the method's own valence edge, and exchange atoms with trigonal Se and Si. They leave out what the glass itself gained, where undoing the defect shows a gain. If the Se held all the change, its formal valence would be the charge plus 4. An atom's spin or share is that in its Voronoi cell.", "charges_tried": ["+2", "+1", "0", "−1"], "site": "2 of 6", "place_angstrom": [2.96, 9.94, 4.0], "bonds_of_the_Si_that_was_there_in_r2scan": "N at 1.71, N at 1.72, N at 1.74, N at 1.74 Å", "the_host_cells_atoms_by_number_of_bonds_in_r2scan": {"N": {"2": 1, "3": 60, "4": 3}, "Si": {"4": 46, "5": 2}}, "structure_before_relaxing_made_from_the_r2scan_host": {"lattice_angstrom": [[10.619, -0.158, -0.106], [-0.158, 10.69, -0.141], [-0.106, -0.141, 10.479]], "positions_angstrom": {"N1": [0.55, 4.46, 7.62], "N2": [4.6, 6.64, 1.6], "N3": [0.06, 0.04, 9.48], "N4": [8.17, 7.61, 5.54], "N5": [5.01, 1.41, 7.91], "N6": [9.99, 6.92, 7.73], "N7": [3.79, 0.19, 2.84], "N8": [1.54, 6.43, 2.78], "N9": [5.34, 2.45, 2.53], "N10": [9.63, 4.79, 9.61], "N11": [8.57, 9.39, 0.23], "N12": [2.85, 2.61, 3.83], "N13": [8.96, 4.4, 1.33], "N14": [6.06, 8.9, 1.23], "N15": [9.39, 5.34, 3.94], "N16": [0.97, 1.73, 7.36], "N17": [8.9, 1.53, 7.37], "N18": [7.3, 2.91, 9.3], "N19": [1.65, 4.62, 5.12], "N20": [2.07, 8.1, 8.61], "N21": [0.48, 9.07, 1.73], "N22": [0.34, 3.34, 2.8], "N23": [2.88, 5.61, 7.9], "N24": [4.03, 3.67, 6.18], "N25": [1.42, 6.94, 6.08], "N26": [4.28, 9.87, 5.14], "N27": [3.47, 9.45, 0.34], "N28": [5.15, 1.53, 4.97], "N29": [1.36, 10.52, 4.1], "N30": [-0.05, 8.21, 4.43], "N31": [8.09, 2.64, 3.16], "N32": [10.11, 2.69, 4.92], "N33": [9.4, 1.93, 0.3], "N34": [3.03, 3.09, 8.62], "N35": [6.72, 2.96, 6.47], "N36": [8.3, 8.12, 2.8], "N37": [1.63, 1.11, 1.49], "N38": [6.93, 7.29, 7.66], "N39": [3.98, 5.3, 3.74], "N40": [2.85, 8.22, 4.15], "N41": [4.43, 7.19, 9.51], "N42": [4.89, 9.41, 8.45], "N43": [5.58, 4.73, 8.1], "N44": [5.77, 7.71, 4.06], "N45": [2.2, 6.57, 0.4], "N46": [4.1, 1.62, 0.25], "N47": [9.72, 0.06, 5.54], "N48": [6.36, 5.55, 5.37], "N49": [7.35, 0.08, 9.34], "N50": [6.81, -0.2, 6.52], "N51": [6.74, 5.3, 2.7], "N52": [0.83, 9.57, 6.78], "N53": [9.88, 0.44, 2.74], "N54": [7.0, 0.95, 1.13], "N55": [2.98, 3.95, 1.55], "N56": [4.83, 7.48, 6.45], "N57": [7.17, 5.92, -0.07], "N58": [9.87, 6.99, 0.83], "N59": [8.34, 4.55, 7.32], "N60": [5.41, 4.22, 0.36], "N61": [8.78, 9.35, 7.65], "N62": [2.68, 0.18, 8.81], "N63": [6.59, 10.54, 3.47], "N64": [0.72, 2.88, 10.04], "Si65": [0.19, 9.79, 5.16], "Si66": [4.62, 8.1, 0.63], "Si67": [0.58, 10.62, 2.52], "Si68": [3.36, 0.32, 1.18], "Si69": [1.91, 2.86, 2.38], "Si70": [5.16, 2.37, 6.41], "Si71": [6.01, 0.01, 8.06], "Si72": [3.22, 4.07, 4.69], "Si73": [8.54, 7.73, 7.23], "Si74": [5.89, 0.03, 5.09], "Si75": [6.84, 1.52, 2.72], "Si76": [4.31, 8.19, 5.04], "Si77": [7.69, 1.59, 10.31], "Si78": [8.51, -0.06, 6.72], "Si79": [5.98, 5.63, 1.19], "Si80": [5.6, 5.83, 3.87], "Si81": [3.21, 9.35, 9.07], "Si82": [0.13, 4.29, 4.31], "Si83": [1.45, 7.29, 4.33], "Si84": [6.7, 8.83, 2.92], "Si85": [3.69, 1.57, 9.02], "Si86": [9.71, 1.98, 3.33], "Si87": [8.93, 9.93, 9.21], "Si88": [9.95, 3.58, 0.15], "Si89": [8.23, 4.39, 2.87], "Si90": [1.65, 5.39, 6.66], "Si91": [4.47, 3.08, 1.15], "Si92": [3.94, 4.32, 7.79], "Si93": [1.3, 3.11, 8.44], "Si94": [10.22, 1.64, 6.21], "Si95": [6.99, 10.07, 0.37], "Si96": [4.25, 1.71, 3.57], "Si97": [9.39, 8.5, 1.46], "Si98": [3.05, 5.73, 2.02], "Si99": [9.09, 7.19, 4.14], "Si100": [6.51, 7.19, 5.89], "Si101": [0.37, 1.46, 0.15], "Si102": [1.14, 0.17, 8.07], "Si103": [8.85, 5.76, 0.32], "Si104": [7.93, 2.86, 7.65], "Si105": [2.77, 6.66, 9.3], "Si106": [0.94, 7.31, 1.36], "Si107": [5.31, 7.75, 8.09], "Si108": [6.71, 4.64, 6.7], "Si109": [6.38, 4.36, 9.57], "Si110": [0.9, 7.96, 7.35], "Si111": [9.78, 5.19, 8.0], "Se112": [2.96, 9.94, 4.0]}}, "gap_in_hse06_ev": 4.48, "gap_in_r2scan_ev": 3.59, "levels": [{"charges": "+2/+1", "above_valence_edge_in_hse06_ev": 0.25, "below_conduction_edge_in_hse06_ev": 4.22, "above_valence_edge_in_r2scan_ev": -0.5, "notes_on_hse06": ["Here the spin changes on the atoms beside the Se, and hardly on the Se itself."]}, {"charges": "+1/0", "above_valence_edge_in_hse06_ev": 0.53, "below_conduction_edge_in_hse06_ev": 3.95, "above_valence_edge_in_r2scan_ev": 0.07, "notes_on_hse06": ["Here the spin changes on the atoms beside the Se, and hardly on the Se itself."]}, {"charges": "0/−1", "above_valence_edge_in_hse06_ev": 2.74, "below_conduction_edge_in_hse06_ev": 1.74, "above_valence_edge_in_r2scan_ev": 1.99}], "vertical_levels": [{"from_charge": "+2", "to_charge": "+1", "above_valence_edge_in_hse06_ev": 2.25, "below_conduction_edge_in_hse06_ev": 2.22}, {"from_charge": "+1", "to_charge": "0", "above_valence_edge_in_hse06_ev": 1.36, "below_conduction_edge_in_hse06_ev": 3.12}, {"from_charge": "0", "to_charge": "+1", "above_valence_edge_in_hse06_ev": -0.16, "below_conduction_edge_in_hse06_ev": 4.64, "notes_on_hse06": ["Here it lies within the valence band."]}, {"from_charge": "−1", "to_charge": "0", "above_valence_edge_in_hse06_ev": 1.33, "below_conduction_edge_in_hse06_ev": 3.15}], "states_in_hse06": [{"charge": "+2", "unpaired_electrons": 0, "lowest_of_the_charges_tried_at_fermi_levels": "below 0.25 eV", "formation_energy_in_r2scan_ev": 7.12, "correction_included_in_hse06_ev": 1.06, "bonds_of_the_added_Se": "N at 1.74, N at 1.74, N at 1.76, N at 1.78 Å", "other_minima": [{"uncorrected_energy_over_this_in_hse06_ev": 0.37, "unpaired_electrons": 2, "carriers": "some trapped elsewhere in the film"}], "unpaired_electrons_tried_in_either_method": [0, 2], "starts": {"HSE06": 2, "r²SCAN": 15}, "largest_force_ev_per_angstrom": 0.013}, {"charge": "+1", "unpaired_electrons": 1, "carriers": "on or beside the defect", "lowest_of_the_charges_tried_at_fermi_levels": "above 0.25 eV and below 0.53 eV", "formation_energy_in_r2scan_ev": 6.63, "correction_included_in_hse06_ev": 0.28, "bonds_of_the_added_Se": "N at 1.81, N at 1.82, N at 1.84, N at 2.03 Å", "atoms_with_most_spin": [{"atom": "N40", "spin": 0.5, "from_the_added_atom_angstrom": 2.0, "bonds": "Si at 1.68, Si at 1.69, Se at 2.03 Å"}, {"atom": "N25", "spin": 0.14, "from_the_added_atom_angstrom": 4.2, "bonds": "Si at 1.65, Si at 1.68, Si at 1.79 Å"}, {"atom": "Se112", "spin": 0.12}, {"atom": "N7", "spin": 0.1, "from_the_added_atom_angstrom": 1.8, "bonds": "Si at 1.72, Si at 1.72, Se at 1.84 Å"}], "unpaired_electrons_tried_in_either_method": [1], "starts": {"HSE06": 1, "r²SCAN": 16}, "largest_force_ev_per_angstrom": 0.02, "relaxed_positions_of_atoms_that_moved_over_0.15_angstrom": {"N7": [3.83, 0.35, 2.76], "N19": [1.63, 4.88, 5.03], "N25": [1.22, 6.91, 6.24], "N26": [4.25, 9.75, 4.92], "N40": [2.75, 7.91, 4.65], "Si83": [1.36, 6.97, 4.46], "Se112": [3.0, 9.64, 3.61]}}, {"charge": "0", "unpaired_electrons": 0, "carriers": "on or beside the defect", "lowest_of_the_charges_tried_at_fermi_levels": "above 0.53 eV and below 2.74 eV", "formation_energy_in_r2scan_ev": 6.7, "bonds_of_the_added_Se": "N at 1.84, N at 1.84, N at 1.93, N at 1.96 Å", "unpaired_electrons_tried_in_either_method": [0, 2], "starts": {"HSE06": 1, "r²SCAN": 28}, "largest_force_ev_per_angstrom": 0.009, "relaxed_positions_of_atoms_that_moved_over_0.15_angstrom": {"N6": [9.92, 6.94, 7.93], "N7": [3.84, 0.39, 2.72], "N19": [1.65, 4.78, 5.07], "N25": [1.07, 6.84, 6.22], "N26": [4.29, 9.75, 4.83], "N29": [1.46, 10.41, 4.0], "N40": [2.74, 7.99, 4.68], "Si83": [1.37, 7.07, 4.48], "Se112": [3.01, 9.53, 3.52]}}, {"charge": "−1", "unpaired_electrons": 1, "carriers": "on or beside the defect", "lowest_of_the_charges_tried_at_fermi_levels": "above 2.74 eV", "formation_energy_in_r2scan_ev": 8.69, "correction_included_in_hse06_ev": 0.12, "bonds_of_the_added_Se": "N at 1.89, N at 1.89, N at 1.93 Å", "atoms_with_most_spin": [{"atom": "Se112", "spin": 0.51}, {"atom": "N7", "spin": 0.14, "from_the_added_atom_angstrom": 2.6, "bonds": "Si at 1.64, Si at 1.66 Å"}], "other_minima": [{"uncorrected_energy_over_this_in_hse06_ev": 0.47, "unpaired_electrons": 1}], "unpaired_electrons_tried_in_either_method": [1], "starts": {"HSE06": 2, "r²SCAN": 24}, "largest_force_ev_per_angstrom": 0.02, "relaxed_positions_of_atoms_that_moved_over_0.15_angstrom": {"N8": [1.66, 6.59, 2.84], "N26": [4.64, 9.74, 5.32], "N29": [1.15, 10.58, 4.12], "N40": [2.8, 8.48, 4.45], "N50": [6.89, -0.07, 6.58], "Si74": [6.04, 0.04, 5.09], "Se112": [2.83, 10.31, 4.92]}}]}